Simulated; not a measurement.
{"formula": "Zn2V2O7", "space_group": "C2/c", "property": "barrier to an ion's migration", "of": {"ion": "Zn", "charge": 2, "mechanism": "vacancy", "path": "the easiest"}, "method": {"name": "HSE06 in a supercell, on paths from nudged elastic bands in the learned potential PET-MAD", "program": "The DFT code, with UPET 0.3.1 and ASE 3.30 for the paths", "known_error": "In our tests on 21 barriers of charged defects in insulators, nearly all of them vacancies, HSE06 missed the measured one by 0.16 eV on average and was too low in 17, where r²SCAN missed by 0.13 eV."}, "notes": ["The barrier is the least energy, above the lowest form of one isolated vacancy, at which the hops that were found join into an endless path. The energy to make the vacancy, its binding to other defects, and zero-point motion are left out.", "The supercell has 88 atoms and repeats every 10.1 Å, with the crystal's lattice held. The vacancy is made by removing Zn²⁺, against a uniform background charge, so no polaron goes with it. The lattice is r²SCAN's, and HSE06's own could give another barrier. The potential has no notion of charge, so its own energies may be those of another charge.", "The potential's own values come from structures that the learned potential PET-MAD relaxed and DFT didn't. The potential was trained on r²SCAN, and has no notion of charge.", "HSE06 samples the supercell's whole zone with one special k-point.", "Within one search, any second potential only recalculates the energies, with no atom moved, and its figures aren't given here.", "Fixed settings of the search for hops, unless a run says otherwise: BFGS relaxes the defect's forms to 0.015 eV/Å or for 150 steps, whichever comes first. A band starts with 5 to 9 images between its ends, and has springs of 1 eV/Å² and the improved tangent. FIRE moves it to 0.3 eV/Å or for 25 steps, and then, with its top image climbing and looser limits for the others, to 0.04 eV/Å or for 80 steps. A band that passes a resting place is split there. A top image that hasn't settled is then moved on its own, by BFGS. A hop is given up if its ends relax to other places, if over 0.12 eV/Å is left on its top image, or if an atom jumps over 2.2 Å between images. In a larger cell BFGS relaxes each form and saddle to 0.01 eV/Å or for 110 steps, with a saddle kept from moving along its band. Any band still running 120 minutes into the search is stopped, and so is any relaxation at 180 minutes.", "Fixed settings of DFT's correction of a hop: it takes up to 10 quasi-Newton steps, which start from the potential's force constants and move no atom over 0.2 Å. They end once the next is predicted to change the energy by under 0.02 eV, or 0.06 after the last that is allowed, and that change is added. A saddle whose first forces reach 0.15 eV/Å (rms) is also tested by a step off it, if any step is left. HSE06 takes its own such steps after the semilocal functional's, from that one's geometry and force constants wherever it has settled the cell.", "The remaining notes are on the crystal's structure and ground state.", "In our tests on thirteen oxides of pentavalent V, the gap in r²SCAN was from 13% narrower than the measured one to 30% wider, and more often wider."], "caution": "Some of these results are doubtful; see the notes after them.", "values": {"barrier_eV": 0.9, "path_crosses_the_crystal": "along c", "hops_calculated_in_DFT": [{"between": "two Zn sites", "length_Å": 3.09, "saddle_above_the_lowest_form_eV": 0.82}, {"between": "two Zn sites", "length_Å": 4.4, "direction": "in the ac plane", "saddle_above_the_lowest_form_eV": 0.9}, {"between": "two Zn sites", "length_Å": 3.07, "saddle_above_the_lowest_form_eV": 1.01}, {"between": "two Zn sites", "length_Å": 4.84, "saddle_above_the_lowest_form_eV": 1.09}], "neighbours_of_the_moving_ion": {"at_the_limiting_saddle": "3 O at 1.89 to 2.03 Å, 2 more O at 2.25 to 2.67 Å and 3 V at 2.73 to 3.15 Å", "nearest_other_atom_there": "O at 3.00 Å", "nearest_O_there_had_they_not_moved": "1.80 to 1.96 Å", "nearest_O_when_it_is_on_its_lattice_site": "5 at 1.94 to 2.09 Å"}, "by_the_learned_potential_alone": {"barrier_without_size_correction_eV": null, "energies_along_the_limiting_hop_without_size_correction_eV": [0.0, 0.1, 0.6, 0.86, 0.68, 0.73, 0.86, 0.26, 0.01], "limiting_hop_bows_by_Å": 0.3}}, "structure": {"cell": {"a": 7.47, "b": 8.262, "c": 10.1, "beta": 111.62}, "sites": [["Zn", "8f", 0.1773, 0.0744, 0.4791], ["V", "8f", 0.2436, 0.255, 0.7936], ["O", "4e", 0, 0.6879, 0.25], ["O", "8f", 0.1108, 0.096, 0.105], ["O", "8f", 0.2156, 0.2703, 0.3618], ["O", "8f", 0.2169, 0.4163, 0.1143]], "relaxed_in": "r²SCAN", "starting_structure": "a calculated one from the Materials Project"}, "ground_state": {"method": "r²SCAN", "program": "dft", "energy_above_hull_meV_per_atom": 0, "magnetic_order": "none"}, "notes_on_the_results": {"notes": ["The barrier isn't corrected for the strain between the defect and its periodic copies, which is often worth 0.1 eV. The potential's correction, from a cell of 264 atoms (14.6 Å), wasn't applied, since its energies, on structures that it relaxed and DFT didn't, shift there against each other by up to 0.18 eV, which is more than strain would explain, so the cell's size may matter more than usual. By a sum over point charges, the charge's interaction with its copies makes the barrier too high by about 1.4 eV divided by the static permittivity, which wasn't calculated.", "In the potential, and before any correction for the cell's size, the limiting hop has a resting place on the way, 0.18 eV below the saddle.", "For comparison, r²SCAN by the DFT code puts the limiting saddle 0.92 eV above the same form of the vacancy, in the same supercell, where HSE06 has 0.90. The semilocal functional's forces were already small for the vacancy, which it left as the potential had relaxed it.", "On the vacancy as the potential had relaxed it, HSE06 found forces of 0.60 eV/Å (rms), and took 1 step, which moved atoms by up to 0.07 Å. On the saddle as r²SCAN had relaxed it, HSE06 found forces of 0.62 eV/Å (rms), and took 1 step, which moved atoms by up to 0.06 Å.", "HSE06's barrier was sought only for the easiest path. In the semilocal functional, the easiest path takes 0.92 eV, and joining hops into one network in all three directions takes 1.06 eV, by a calculation that rests partly on structures which only the potential relaxed.", "The potential's own barrier has no value, since the top of a hop that may decide the barrier changes from 0.86 to 0.68 eV between supercells of 88 and 264 atoms. Taken as they stand, its energies give 0.86 eV in this supercell.", "The search follows a limited number of forms and hops, and can miss a lower path. Of 9 candidate hops, 4 were followed to a saddle."]}, "run_times": {"this_property": ["HSE06 single point, 15 runs: from 21 s (22 atoms, 30 k-points) to 75 s (87 atoms, 1 k-point, charged cell) on 16 vCPUs (AMD EPYC), summing to 13 min.", "r²SCAN single point, 10 runs: from 12 s (22 atoms, 30 k-points) to 36 s (87 atoms, 1 k-point, charged cell) on 4 vCPUs (AMD EPYC), summing to 4.3 min.", "The learned potential PET-MAD, relaxations and nudged elastic bands for a vacancy's hops (87 atoms, at least 4 paths, minima and saddles relaxed again with 263 atoms): 13 min on 16 vCPUs (AMD EPYC).", "The learned potential PET-MAD, finite-difference Hessian to precondition DFT's steps, 5 runs (87 atoms): 69 to 88 s each on 4 vCPUs (AMD EPYC), summing to 6.6 min.", "Together these used 7.6 vCPU-hours."]}}